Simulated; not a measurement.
{"material": "amorphous Ti₅₀Nb₃₀Ge₂₀ oxide", "family": "optical oxide films and glasses", "design": {"base": "Ti", "second": "Nb", "second_percent": 30, "third": "Ge", "third_percent": 20, "fourth": null, "fourth_percent": 0}, "nominal_atomic_percent": {"Ge": 6.35, "Nb": 9.52, "O": 68.25, "Ti": 15.87}, "method": "One cell of this glass, which learned potentials quenched from the melt and DFT then relaxed. One cell's values scatter about the glass's. Springs kept the hot anions from pairing. So fast a quench leaves more disorder than a real glass has, and the composition may really crystallise or unmix. VASP then calculated the cells in r²SCAN+rVV10 at one k-point, without spin. A cell counts as relaxed if no force is over 0.15 eV/Å. A learned potential proposes how the ions follow a strain or a field, and directions in which it slides are pinned. That can leave one cell's modulus a fifth too high. The moduli are Voigt's averages, an upper bound. Neighbours are counted within 1.32 times the cation's usual distance to its three nearest anions, and their means are over the cations. The mean bond length averages each kind of bond's median. The formation energy is from the elements' crystals and molecules, whose runs had their own cutoff and k-meshes, with no correction. The electrons' responses are plain r²SCAN's. The spectrum is of independent electrons on a finer mesh, with the empty bands raised by HSE06's shift. Tauc's line is fitted where α is 30,000 to 200,000 per cm, and no gap is given where it ends well below the cells' lowest transitions. The index is at 633 nm, from ε∞ in a finite field, with that spectrum's dispersion.", "check_against_measurements": {"summary": "Against measurements on dense films and bulk glasses of oxides and oxynitrides, this method's mean error, and its root-mean-square error in a change, were: density 1% low and 5% (45 cases); Young's modulus 18% low and 21% (29 cases); index 1% high and 3% (34 cases); dielectric constant κ 3% low and 37% (76 cases); Tauc gap 13% low and 23% (31 cases, and 1 with no value). Over amorphous materials of all sorts, they were 1% high and 2% for 50 bond lengths, and 1% high and 13% for 53 coordination numbers. No formation energy or thermal conductivity was compared.", "properties": {"density": {"bar": "met", "least_change_taken_as_resolved": "12%"}, "Young's modulus": {"bar": "missed, with an error in a change of 21% (23% among films), against a bar of 11% and 64% for predicting no change", "least_change_taken_as_resolved": "26%"}, "refractive index": {"bar": "missed, with an error in a change of 4.1% among films, against a bar of 3.5% and 19% for predicting no change", "least_change_taken_as_resolved": "7%"}, "dielectric constant κ": {"bar": "missed, with an error in a change of 37% (45% among films), against a bar of 15% and 90% for predicting no change", "least_change_taken_as_resolved": "57%"}, "Tauc gap": {"bar": "missed, with an error in a change of 23%, against a bar of 9% and 39% for predicting no change", "least_change_taken_as_resolved": "26%"}, "mean bond length": {"bar": "missed, with an error in a change of 2.7% among films, against a bar of 2% and 22% for predicting no change", "least_change_taken_as_resolved": "4%"}, "mean coordination number": {"bar": "missed, with an error in a change of 13% (15% among films), against a bar of 10% and 69% for predicting no change", "least_change_taken_as_resolved": "17%"}}}, "atoms_in_the_cell": {"Ge": 6, "Nb": 10, "O": 69, "Ti": 16}, "density_g_per_cm3": 4.071, "youngs_modulus_gpa": 91.179, "mean_coordination": 5.281, "mean_bond_length_angstrom": 1.925, "formation_energy_ev_per_atom": -2.852, "bulk_modulus_gpa": 62.834, "shear_modulus_gpa": 36.235, "failures": [], "structure_from_the_learned_potential": {"cubic_cell_side_angstrom": 10.993, "positions_angstrom": {"Ge": [[5.314, 4.562, 6.882], [10.259, 3.086, 0.35], [8.659, 3.886, 6.632], [7.85, 4.028, 9.797], [8.018, 9.0, 4.152], [3.414, 6.51, 8.686]], "Nb": [[5.122, 1.935, 9.32], [10.99, 5.396, 8.866], [10.712, 9.224, 2.327], [1.88, 1.008, 3.709], [10.498, 0.648, 6.288], [6.879, 0.985, 5.539], [3.74, 10.745, 6.609], [6.961, 9.968, 10.741], [2.342, 6.393, 5.696], [5.949, 6.799, 10.565]], "O": [[9.602, 6.364, 10.088], [1.376, 10.258, 2.648], [7.465, 10.704, 1.209], [8.688, 0.49, 6.157], [1.623, 2.851, 3.981], [3.213, 0.453, 4.913], [4.05, 2.633, 10.597], [4.92, 4.029, 5.301], [10.829, 0.854, 8.207], [2.338, 7.439, 7.494], [6.813, 5.411, 9.643], [0.003, 10.435, 0.643], [4.597, 9.274, 6.172], [8.788, 4.117, 0.319], [8.293, 7.958, 7.808], [7.391, 2.76, 6.193], [9.667, 1.64, 10.578], [0.09, 2.804, 1.837], [8.896, 6.315, 2.992], [2.321, 5.567, 3.557], [0.633, 6.998, 5.62], [5.612, 8.659, 0.58], [4.095, 5.231, 9.884], [5.029, 3.273, 7.996], [0.158, 0.657, 4.48], [8.777, 10.077, 9.787], [4.432, 3.884, 2.58], [9.025, 4.114, 8.437], [5.806, 0.169, 9.819], [2.302, 4.502, 5.938], [1.354, 0.897, 10.165], [3.307, 7.675, 4.821], [5.538, 0.743, 6.765], [6.931, 10.133, 4.881], [9.932, 8.128, 0.939], [7.434, 8.067, 10.097], [1.836, 5.823, 9.419], [9.032, 5.455, 5.835], [0.008, 9.287, 9.099], [7.601, 6.477, 0.946], [10.004, 2.807, 6.086], [6.905, 2.59, 9.765], [5.369, 5.924, 1.141], [10.77, 9.737, 6.4], [2.142, 10.095, 7.373], [10.693, 7.146, 8.088], [8.899, 7.848, 5.162], [7.024, 4.592, 3.33], [1.348, 1.845, 6.518], [2.186, 3.14, 8.83], [10.963, 4.713, 4.26], [6.867, 8.075, 3.227], [0.28, 4.62, 7.284], [0.313, 4.004, 10.265], [3.603, 0.925, 8.329], [6.962, 5.157, 7.038], [9.247, 9.882, 3.261], [2.397, 4.519, 1.165], [6.201, 1.698, 3.967], [4.618, 7.603, 9.358], [6.307, 7.437, 5.717], [5.021, 6.488, 3.483], [3.09, 10.0, 0.403], [4.486, 9.371, 3.158], [4.132, 5.86, 7.148], [3.169, 7.304, 1.506], [0.088, 7.76, 3.32], [2.556, 1.352, 1.985], [10.941, 5.448, 1.636]], "Ti": [[2.736, 4.139, 10.379], [9.446, 6.359, 1.055], [0.836, 3.499, 5.71], [5.048, 8.176, 4.447], [0.981, 4.355, 2.612], [0.763, 8.715, 7.528], [10.377, 0.087, 9.955], [4.009, 8.851, 1.498], [6.787, 6.239, 2.606], [9.287, 8.134, 9.274], [7.756, 6.866, 6.463], [1.789, 1.508, 8.422], [3.659, 5.635, 2.322], [1.813, 0.139, 0.815], [10.098, 6.382, 4.376], [5.655, 3.489, 3.749]]}}, "structure_relaxed_by_dft": {"cubic_cell_side_angstrom": 10.968, "positions_angstrom": {"Ge": [[5.316, 4.546, 6.86], [10.236, 3.056, 0.375], [8.632, 3.894, 6.606], [7.826, 3.999, 9.781], [8.006, 9.008, 4.146], [3.388, 6.466, 8.673]], "Nb": [[5.098, 1.904, 9.286], [10.948, 5.363, 8.855], [10.694, 9.232, 2.312], [1.884, 1.019, 3.685], [10.465, 0.633, 6.234], [6.835, 0.988, 5.528], [3.707, 10.731, 6.59], [6.942, 9.946, 10.746], [2.342, 6.363, 5.654], [5.953, 6.789, 10.554]], "O": [[9.59, 6.347, 10.088], [1.408, 10.241, 2.635], [7.431, 10.671, 1.252], [8.651, 0.485, 6.076], [1.627, 2.873, 3.971], [3.233, 0.474, 4.873], [3.999, 2.582, 10.556], [4.922, 4.012, 5.274], [10.769, 0.85, 8.163], [2.331, 7.406, 7.491], [6.778, 5.38, 9.624], [0.038, 10.373, 0.614], [4.61, 9.275, 6.163], [8.774, 4.103, 0.328], [8.255, 7.973, 7.8], [7.361, 2.763, 6.148], [9.646, 1.608, 10.573], [0.082, 2.794, 1.877], [8.88, 6.318, 3.024], [2.347, 5.578, 3.58], [0.65, 7.11, 5.657], [5.602, 8.636, 0.611], [4.033, 5.155, 9.84], [5.019, 3.257, 7.975], [0.151, 0.684, 4.423], [8.747, 10.054, 9.786], [4.441, 3.877, 2.562], [9.021, 4.101, 8.425], [5.782, 0.151, 9.802], [2.328, 4.484, 5.957], [1.339, 0.904, 10.128], [3.356, 7.644, 4.862], [5.512, 0.756, 6.777], [6.854, 10.077, 4.886], [9.869, 8.133, 0.943], [7.431, 8.038, 10.115], [1.791, 5.814, 9.423], [9.03, 5.471, 5.818], [10.949, 9.246, 9.017], [7.591, 6.421, 0.972], [9.985, 2.822, 6.056], [6.887, 2.555, 9.752], [5.356, 5.91, 1.144], [10.726, 9.721, 6.334], [2.1, 10.051, 7.296], [10.624, 7.096, 8.063], [8.897, 7.863, 5.167], [7.037, 4.567, 3.345], [1.335, 1.816, 6.476], [2.156, 3.148, 8.765], [0.026, 4.766, 4.292], [6.861, 8.075, 3.214], [0.293, 4.631, 7.251], [0.342, 3.964, 10.27], [3.553, 0.913, 8.298], [6.98, 5.132, 7.021], [9.238, 9.895, 3.262], [2.389, 4.506, 1.193], [6.166, 1.656, 3.932], [4.589, 7.56, 9.384], [6.309, 7.383, 5.69], [5.02, 6.493, 3.474], [3.111, 9.99, 0.371], [4.466, 9.375, 3.159], [4.147, 5.859, 7.127], [3.144, 7.288, 1.499], [0.109, 7.759, 3.289], [2.535, 1.381, 1.953], [10.905, 5.425, 1.673]], "Ti": [[2.675, 4.09, 10.36], [9.434, 6.354, 1.071], [0.837, 3.507, 5.699], [5.073, 8.222, 4.463], [1.014, 4.339, 2.616], [0.743, 8.627, 7.416], [10.352, 0.066, 9.903], [3.991, 8.836, 1.503], [6.785, 6.221, 2.636], [9.276, 8.114, 9.266], [7.764, 6.866, 6.459], [1.752, 1.511, 8.377], [3.689, 5.636, 2.325], [1.827, 0.14, 0.788], [10.096, 6.414, 4.381], [5.664, 3.459, 3.73]]}}, "run_times": ["melt and quench on the learned potential PET-MAD-S 1.6 (with VASP's single points, to correct its pressure), 6 runs (97 to 104 atoms): 7,433 to 8,000 s each on 4 vCPUs (AMD EPYC).", "r²SCAN+rVV10 relaxation in VASP, 6 runs (97 to 104 atoms): 810 to 5,055 s each on 16 vCPUs (AMD EPYC).", "r²SCAN response to a field in VASP, 4 runs (97 to 104 atoms): 2,277 to 3,550 s each on 16 vCPUs (AMD EPYC).", "r²SCAN+rVV10 force constants in VASP, 4 runs (97 to 104 atoms): 1,702 to 2,609 s each on 16 vCPUs (AMD EPYC).", "r²SCAN+rVV10 elastic constants in VASP, 5 runs (97 to 104 atoms): 2,435 to 4,894 s each on 16 vCPUs (AMD EPYC, Intel Xeon).", "HSE06 levels in VASP, 4 runs (97 to 104 atoms): 321 to 539 s each on 16 vCPUs (AMD EPYC).", "r²SCAN optical spectrum in VASP, 4 runs (97 to 104 atoms): 926 to 1,414 s each on 16 vCPUs (AMD EPYC).", "r²SCAN+rVV10 elastic constants in VASP, with no result: 2,115 s on 16 vCPUs (AMD EPYC)."]}